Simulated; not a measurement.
{"formula": "BiFeIrO6", "space_group": "P-31c", "property": "surface energy and work function", "of": {"face": "(1 0 -1 0)", "termination": "BiO2 (out of BiIrO4), with IrO2 (out of BiIrO4) at 1.54 Å and 2 O at 2.88 Å beneath it as cut"}, "method": {"name": "r²SCAN on a slab", "program": "dft", "known_error": "In our r²SCAN tests on four faces of Fe and Ni, work functions were 0.25 to 1.0 eV too low, and Fe's mean surface energy matched measurement; other magnets' are untested."}, "notes": ["The slab was started in the crystal's magnetic order, and no other was tried at the face.", "The surface stress is rough: in our test on one face of a metal, it went from 0.8 to 1.9 N/m with the mesh and the thickness.", "The moments are sizes, for each element's outermost atoms, however deep those lie. Each is within a sphere whose radius is about 0.4 of its atom's shortest bond, so a change in that bond at the face changes the value by that alone.", "The cut isn't flat, but goes round some atoms.", "The cut breaks 8.9 Bi–O (2.18 to 2.19 Å) and 8.9 Fe–O (2.07 Å) bonds per nm², for the two new faces together.", "The slab's atoms weren't shaken in DFT, so any distortion that orders the orbitals at the face may have been missed. In our tests with a U on six faces whose ions have a choice of orbitals, shaking lowered two surface energies, by 12 and 23%.", "The slab is bare and stoichiometric. A learned potential (PET-OMat) chose its cut and starting positions, from which r²SCAN relaxed it. A reconstruction may have been missed, and no other thickness was tried.", "The values leave out spin–orbit coupling.", "The remaining notes are on the crystal's structure and ground state.", "Without a U, r²SCAN can turn an insulating oxide or halide with moments into a metal.", "The magnetic orders were compared without spin–orbit coupling, which is strong on Ir, and can change which is lowest.", "r²SCAN can give a metal moments that are too large, or that the real one lacks, and can choose the wrong order."], "caution": "Some of these results are doubtful; see the notes after them.", "structure": {"cell": {"a": 5.337, "c": 8.431}, "sites": [["Bi", "2c", "1/3", "2/3", 0.25], ["Fe", "2b", 0, 0, 0], ["Ir", "2d", "2/3", "1/3", 0.25], ["O", "12i", 0.0323, 0.3497, 0.6238]], "relaxed_in": "r²SCAN", "starting_structure": "a calculated one from the Alexandria database", "slab": {"atoms": 54, "thickness_A": 13.9, "surface_cell": {"a": 5.34, "b": 8.43, "gamma": 90.0}}}, "values": {"surface_energy_J_per_m2": 0.85, "work_function_eV": 4.82, "tensile_surface_stress_averaged_over_directions_N_per_m": 1.1, "outer_atoms_move_out_from_slab_middle_A": {"O": -0.27, "Bi": -0.01}, "moment_within_spheres_of_topmost_atoms_μB": {"Ir": 0.74, "Fe": 3.68}, "their_moment_within_spheres_in_the_crystal_μB": {"Ir": 0.44, "Fe": 3.88}}, "ground_state": {"method": "r²SCAN", "program": "dft", "energy_above_hull_meV_per_atom": 141, "magnetic_order": "ferrimagnetic"}, "notes_on_the_results": {"notes": ["In r²SCAN+U (U = 2.5 eV on Fe) the crystal is a metal. Here it's relaxed and cut without the U, which our slabs keep only for closed shells, or for magnets with a clear gap. The slab's d or f electrons may still have settled in other orbitals than the crystal's, which isn't checked directly.", "Another cut of this face, which the learned potential puts about as low or lower, wasn't calculated to the end or failed a check.", "The remaining notes are on the crystal's structure and ground state.", "The Ir ions lie on a symmetry axis and, by a rough count from the net moment, may have their d level partly filled. Uniform strains that split it led to no clearly lower state, but no run started from a Jahn–Teller distortion that alternates from ion to ion. So r²SCAN could have missed a gap that needs such a distortion, or an order of the orbitals or charges.", "Spin–orbit coupling takes the ground state's density of states at the Fermi level from 0.25 to 0.37 per eV per atom."]}, "run_times": {"this_property": ["The learned potential PET-OMat, first guess at the structure, which DFT may not use (18 atoms): 11 s on 4 vCPUs (Intel Xeon).", "The learned potential PET-OMat, screening and relaxations of candidate slabs, 4 runs: from 92 s (at most 96 atoms, 1 face) to 4.6 min (at most 96 atoms, 11 faces) on 16 vCPUs (Intel Xeon), summing to 11 min.", "r²SCAN relaxation in a fixed cell, 5 runs (spin-polarised, cell with vacuum): from 3.0 min (72 atoms, 28 k-points, 7 steps) to 12 min (54 atoms, 35 k-points, 11 steps) on 16 vCPUs (Intel Xeon), summing to 40 min.", "r²SCAN single point, 8 runs (spin-polarised): from 2.5 min (18 atoms, 1,155 k-points) to 13 min (72 atoms, 55 k-points, cell with vacuum) on 16 vCPUs (Intel Xeon), summing to 49 min.", "Together these used 27 vCPU-hours.", "These runs were for 5 cuts of its faces together."]}}